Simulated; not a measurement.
{"subject": "A step of wet etching: the Ge–O bond of GeH(GeH₃)₂–OH, attacked in water by HF with H₃O⁺, with 3 further water molecules", "context": "The cluster is a free molecule that stands for one site of germanium, with no lattice to hold it. The etchant is met in acidified HF. Clusters and etchants are crossed systematically, so this needn't be a workable etch, and one step's rate isn't a film's etch rate.", "cluster_smiles": "[GeH3][GeH:1]([GeH3])[OH:2]", "etchant_smiles": "[FH:3].[OH3+]", "numbered_atoms": "1 is the centre, 2 leaves it, and 3 or an atom like it attacks. Protons on N, O, S and halogens are free to move, so the names are of the starting forms.", "total_charge": 1, "method": {"search": "A learned potential (OrbMol-v2), with a correction for the solvent that we fitted to DFT, searched at random for the complexes, intermediates and saddles, with protons passing directly or by way of the other molecules. It kept only paths on which the named etchant breaks the named bond, though a water may bind the centre too, and which leave the cluster's other bonds whole. So an attack by another of the molecules, on another bond or on a capping group may be faster. Most of that search ran on a quicker network that we taught to copy the potential, which then refined the lowest. All structures are closed shells, so no path by way of radicals, or of the solid's own electrons and holes, was searched.", "structures_and_vibrations": "B3LYP-D4 in PySCF, in a C-PCM continuum of water with SMD's radii (but at least 2 Å for metals), then converged the lowest candidates, followed each saddle downhill to both its ends by relaxations in short steps, and gave the vibrations, by differences of its forces. Its basis is def2-SVP on H to F, and def2-TZVP on heavier atoms without the main groups' f functions, with diffuse functions on N, chalcogens and halogens. Every structure, vibration and energy here is from DFT or beyond. ", "energies": "Final energies are single points by PySCF, in the def2-TZVPD basis with density fitting, in SMD's continuum of water at 25 °C, with SMD18's radii for Br and I and at least 2 Å for each metal. Elements past Kr have def2's scalar-relativistic core potentials, and there is no other relativity, no spin–orbit coupling and no counterpoise correction. The second continuum is C-PCM, with 1.2 times the van der Waals radii (1.32 Å for H, and at least 2.4 Å for metals) and no surface tensions. The values in a vacuum are on the same structures. There most ions with two or more negative charges don't bind their last electrons, which only the basis holds in. CCSD(T) is a composite estimate of its basis limit in a vacuum, with ωB97M-V's solvation energy added: Hartree–Fock in quadruple zeta, MP2's correlation extrapolated from triple and quadruple zeta (both by PySCF), and Psi4's DLPNO-CCSD(T) less its local MP2 in triple zeta, with its normal cut-offs, but for a tight one on pairs and looser ones on triples. The bases are jun-cc-pV(n+d)Z for H, B to F and Al to Cl, cc-pwCVnZ for the d block, and aug-cc-pwCVnZ less its highest diffuse shell for the heavier p block, with core potentials from Cu on. The d block's outer cores and the heavier p block's d shells are correlated, and other cores are frozen. On 14 small reactions of ours, the local approximation was 0.014 eV (0.6% of their mean size) from canonical CCSD(T) on average, and at most 0.04 eV (3%), and bound every complex a little too weakly.", "charges_and_bond_orders": "Charges, Wiberg's bond orders (both in intrinsic atomic orbitals) and frontier levels are ωB97M-V's in SMD. Atoms are numbered by their lines in that point's own structure, and angles are in degrees.", "free_energies": "A free energy adds to each method's energy the zero-point and thermal terms of a rigid rotor and harmonic oscillator, with Grimme's free-rotor entropy for soft modes, at 1 mol/L. Each state is the lowest arrangement that was found for it, with no symmetry number or entropy of conformers, so values are for one bond. Changes of conformer and of hydrogen bonds, the moves of protons away from an intermediate's centre or within the reactants' and products' complexes, and a metal's uptake of water are all taken to be fast.", "barriers_and_rates": "The barrier is the largest rise in free energy along the path, from the separate reactants, their complex, or any intermediate that is reached before that rise's top. B3LYP-D4, with estimated thermal terms, judges which minima off the path are so reached. But where such a minimum seemed deep enough to raise the barrier, and its way in lay within about 30 kJ/mol of that top, ωB97M-V at 25 °C settles it for all methods. Every method's barrier is along the path that is lowest by ωB97M-V, which needn't be its own lowest. Rates are Eyring's, with no tunnelling or recrossing. The continuum is that of pure water at 25 °C at every temperature, which is a rough stand-in for a hot or concentrated bath, and its own entropy is counted in the energy. Bringing molecules together costs a gas's entropy here, so a barrier from the separate reactants probably grows too fast with temperature, by roughly 15 kJ/mol in 100 K, and these rates give no reliable activation energy."}, "known_errors": "These calculations missed their check against measurements, in every method. On 31 measured rates of molecules in water, ωB97M-V's barriers are 13 kJ/mol (17%) off on average, which is over a hundredfold in rate. It orders 49 of 53 clearly different pairs of molecules' rates rightly, but its differences are about as far off as the measured ones are large. Against 19 etch rates of Si, Ge and their compounds, each taken as one site's barrier, it's 27 kJ/mol (30%) off, and orders only 16 of 21 clear pairs rightly, so it doesn't predict selectivities. Its 22 activation energies are 30 kJ/mol (51%) too low on average. No molecule tested an oxidation, fluoride's attack on Si, or any bond of Si or Ge but Si–O, and nothing tested HfO₂, ZrO₂, a low-k film or any III–V compound but AlN. In our own tests, three new searches in place of the one, with an earlier and less thorough way of following them up, moved 102 barriers by 4 kJ/mol (6%) on average, 13 of them by over 10, and by at most 26. Converging and vibrating the structures again in a triple-zeta basis on every atom moved 21 smaller cases' barriers by 1.2 kJ/mol (1.4%) on average, and by at most 4. The forces leave out the grid's response. Adding it, on a finer grid, moved 34 structures' free energies by 0.3 kJ/mol on average (0.4% of a typical barrier), and by at most 3.", "separate_reactants": {"about": "The zero of every level is the cluster alone at 1 mol/L, and the etchant together with its waters at 1 mol/L, each in the continuum. That leaves out the coming together of HF and H₃O⁺ from a dilute bath, whose free energy is +21 kJ/mol by ωB97M-V at 1 mol/L, from three waters round each.", "cluster": {"centre": "Ge2", "centre's_charge": 0.59, "centre's_neighbours": [{"atoms": "Ge2–O1", "group": "OH, which leaves", "length_ang": 1.845, "bond_order": 0.73, "charge": -0.89, "hydrogen_bonds_accepted": 0}, {"atoms": "Ge2–Ge3", "group": "GeH₃", "length_ang": 2.444, "bond_order": 0.96, "charge": 0.25, "angle_from_the_leaving_atom": 108}, {"atoms": "Ge2–Ge4", "group": "GeH₃", "length_ang": 2.443, "bond_order": 0.96, "charge": 0.25, "angle_from_the_leaving_atom": 108}, {"atoms": "Ge2–H6", "group": "H", "length_ang": 1.544, "bond_order": 0.95, "charge": -0.09, "angle_from_the_leaving_atom": 101}], "highest_filled_eV": -9.004, "lowest_empty_eV": 1.026}, "etchant_with_its_waters": {"molecules": "HF + H₃O⁺ + 3 H₂O", "highest_filled_eV": -12.274, "imaginary_modes_counted_as_real_per_cm": ["30i"]}}, "mechanism": "associative: the centre takes a new group, and the bond breaks afterwards", "lowest_path_found": [{"point": "the reactants' complex", "molecules": "Ge₃H₉O⁺ + HF + 4 H₂O", "free_energy_at_25_C_kJ_per_mol": {"ωB97M-V": 6.3, "PBE0-D3(BJ)": 6.8, "r²SCAN-D4": 13.4, "LC-ωPBE-D3(BJ)": 7.2, "ωB97M-V in C-PCM": 25.3}, "energy_without_thermal_terms_by_ωB97M-V_kJ_per_mol": -59.0, "centre": "Ge2", "centre's_charge": 0.54, "centre's_neighbours": [{"atoms": "Ge2–O4", "group": "OH₂, which leaves", "length_ang": 1.921, "bond_order": 0.59, "charge": -0.69, "hydrogen_bonds_accepted": 0}, {"atoms": "Ge2–Ge1", "group": "GeH₃", "length_ang": 2.442, "bond_order": 0.97, "charge": 0.29, "angle_from_the_leaving_atom": 106}, {"atoms": "Ge2–Ge3", "group": "GeH₃", "length_ang": 2.441, "bond_order": 0.98, "charge": 0.3, "angle_from_the_leaving_atom": 104}, {"atoms": "Ge2–H13", "group": "H", "length_ang": 1.542, "bond_order": 0.95, "charge": -0.07, "angle_from_the_leaving_atom": 100}]}, {"point": "saddle 1", "what": "Between the two ends of its descents, Ge2–F5 forms and H23 moves from F5 to O8.", "unstable_mode_per_cm": "126i", "that_mode_mostly_changes": ["F5–H23", "Ge2–F5", "O8–H23"], "free_energy_at_25_C_kJ_per_mol": {"ωB97M-V": 8.7, "PBE0-D3(BJ)": 17.8, "r²SCAN-D4": 18.2, "LC-ωPBE-D3(BJ)": 12.2, "ωB97M-V in C-PCM": 24.8}, "energy_without_thermal_terms_by_ωB97M-V_kJ_per_mol": -47.2, "centre": "Ge2", "centre's_charge": 0.53, "centre's_neighbours": [{"atoms": "Ge2–O4", "group": "OH₂, which leaves", "length_ang": 2.075, "bond_order": 0.41, "charge": -0.7, "hydrogen_bonds_accepted": 0}, {"atoms": "Ge2–Ge1", "group": "GeH₃", "length_ang": 2.441, "bond_order": 0.97, "charge": 0.29, "angle_from_the_leaving_atom": 95}, {"atoms": "Ge2–Ge3", "group": "GeH₃", "length_ang": 2.434, "bond_order": 0.97, "charge": 0.31, "angle_from_the_leaving_atom": 96}, {"atoms": "Ge2–F5", "group": "F", "length_ang": 2.256, "bond_order": 0.21, "charge": -0.59, "hydrogen_bonds_accepted": 1, "angle_from_the_leaving_atom": 174}, {"atoms": "Ge2–H13", "group": "H", "length_ang": 1.535, "bond_order": 0.95, "charge": -0.07, "angle_from_the_leaving_atom": 90}], "other_changing_bonds": [{"atoms": "F5–H23", "length_ang": 1.194, "bond_order": 0.36}, {"atoms": "O8–H23", "length_ang": 1.158, "bond_order": 0.47}], "other_imaginary_modes_counted_as_real_per_cm": ["104i"]}, {"point": "intermediate 1", "what": "an adduct", "molecules": "Ge₃H₉OF + H₃O⁺ + 3 H₂O", "free_energy_at_25_C_kJ_per_mol": {"ωB97M-V": 4.4, "PBE0-D3(BJ)": 12.7, "r²SCAN-D4": 12.8, "LC-ωPBE-D3(BJ)": 9.9, "ωB97M-V in C-PCM": 11.6}, "energy_without_thermal_terms_by_ωB97M-V_kJ_per_mol": -62.2, "centre": "Ge2", "centre's_charge": 0.58, "centre's_neighbours": [{"atoms": "Ge2–O4", "group": "OH₂, which leaves", "length_ang": 2.526, "bond_order": 0.16, "charge": -0.76, "hydrogen_bonds_accepted": 0}, {"atoms": "Ge2–Ge1", "group": "GeH₃", "length_ang": 2.438, "bond_order": 0.97, "charge": 0.29, "angle_from_the_leaving_atom": 83}, {"atoms": "Ge2–Ge3", "group": "GeH₃", "length_ang": 2.439, "bond_order": 0.97, "charge": 0.27, "angle_from_the_leaving_atom": 84}, {"atoms": "Ge2–F5", "group": "F", "length_ang": 1.906, "bond_order": 0.46, "charge": -0.61, "hydrogen_bonds_accepted": 1, "angle_from_the_leaving_atom": 174}, {"atoms": "Ge2–H13", "group": "H", "length_ang": 1.537, "bond_order": 0.94, "charge": -0.09, "angle_from_the_leaving_atom": 78}]}, {"point": "held point 1", "what": "No lower saddle was found for this part, in which Ge2–O4 breaks. In its place this is the structure relaxed with Ge2–O4 held apart, from which DFT falls to the bonded side when it's let go.", "force_left_on_that_bond_eV_per_ang": 0.07, "free_energy_at_25_C_kJ_per_mol": {"ωB97M-V": 10.1, "PBE0-D3(BJ)": 15.4, "r²SCAN-D4": 18.6, "LC-ωPBE-D3(BJ)": 13.6, "ωB97M-V in C-PCM": 27.5}, "energy_without_thermal_terms_by_ωB97M-V_kJ_per_mol": -50.8, "centre": "Ge2", "centre's_charge": 0.6, "centre's_neighbours": [{"atoms": "Ge2–O4", "group": "OH₂, which leaves", "length_ang": 3.458, "bond_order": 0, "charge": -0.83, "hydrogen_bonds_accepted": 0}, {"atoms": "Ge2–Ge1", "group": "GeH₃", "length_ang": 2.443, "bond_order": 0.97, "charge": 0.29, "angle_from_the_leaving_atom": 83}, {"atoms": "Ge2–Ge3", "group": "GeH₃", "length_ang": 2.444, "bond_order": 0.97, "charge": 0.28, "angle_from_the_leaving_atom": 78}, {"atoms": "Ge2–F5", "group": "F", "length_ang": 1.853, "bond_order": 0.54, "charge": -0.58, "hydrogen_bonds_accepted": 1, "angle_from_the_leaving_atom": 172}, {"atoms": "Ge2–H13", "group": "H", "length_ang": 1.541, "bond_order": 0.94, "charge": -0.08, "angle_from_the_leaving_atom": 72}]}, {"point": "the products' complex", "molecules": "Ge₃H₇F + H₃O⁺ + 4 H₂O", "free_energy_at_25_C_kJ_per_mol": {"ωB97M-V": -6.4, "PBE0-D3(BJ)": -3.0, "r²SCAN-D4": 1.2, "LC-ωPBE-D3(BJ)": -2.0, "ωB97M-V in C-PCM": 11.5}, "energy_without_thermal_terms_by_ωB97M-V_kJ_per_mol": -71.3, "centre": "Ge2", "centre's_charge": 0.6, "centre's_neighbours": [{"atoms": "Ge2–O4", "group": "OH₃, which leaves", "length_ang": 4.67, "bond_order": 0, "charge": -0.61, "hydrogen_bonds_accepted": 0}, {"atoms": "Ge2–Ge1", "group": "GeH₃", "length_ang": 2.444, "bond_order": 0.97, "charge": 0.29}, {"atoms": "Ge2–Ge3", "group": "GeH₃", "length_ang": 2.445, "bond_order": 0.97, "charge": 0.28}, {"atoms": "Ge2–F5", "group": "F", "length_ang": 1.865, "bond_order": 0.53, "charge": -0.56, "hydrogen_bonds_accepted": 2}, {"atoms": "Ge2–H13", "group": "H", "length_ang": 1.544, "bond_order": 0.95, "charge": -0.07}]}], "barrier": {"at_25_C_kJ_per_mol": {"ωB97M-V": 10.1, "PBE0-D3(BJ)": 17.8, "r²SCAN-D4": 18.6, "LC-ωPBE-D3(BJ)": 13.6, "ωB97M-V in C-PCM": 27.5}, "range_over_the_methods_kJ_per_mol": 17.4, "that_range_as_percent_of_ωB97M-V's_barrier": 173, "by_ωB97M-V_it_runs": "from the separate reactants to held point 1", "its_parts_by_ωB97M-V_kJ_per_mol": {"energy_in_a_vacuum": -64.8, "the_continuum": 13.9, "zero_point_energy": 10.5, "thermal_enthalpy": 4.2, "minus_T_times_entropy": 46.2}, "the_same_rise_by_the_structures'_B3LYP-D4_kJ_per_mol": 14.0}, "rates": [{"celsius": 25, "barrier_by_ωB97M-V_kJ_per_mol": 10.1, "log10_of_the_rate_per_second_with_1_mol_per_L_of_etchant_with_its_parts_together": {"ωB97M-V": 11.0, "PBE0-D3(BJ)": 9.7, "r²SCAN-D4": 9.5, "LC-ωPBE-D3(BJ)": 10.4, "ωB97M-V in C-PCM": 8.0}}, {"celsius": 80, "barrier_by_ωB97M-V_kJ_per_mol": 19.3, "log10_of_the_rate_per_second_with_1_mol_per_L_of_etchant_with_its_parts_together": {"ωB97M-V": 10.0, "PBE0-D3(BJ)": 8.9, "r²SCAN-D4": 8.7, "LC-ωPBE-D3(BJ)": 9.5, "ωB97M-V in C-PCM": 7.4}}], "other_minima": [{"point": "intermediate 2", "what": "an adduct", "molecules": "Ge₃H₁₁O₂⁺ + HF + 3 H₂O", "free_energy_at_25_C_kJ_per_mol": {"ωB97M-V": 10.2, "PBE0-D3(BJ)": 18.0, "r²SCAN-D4": 22.5, "LC-ωPBE-D3(BJ)": 16.0, "ωB97M-V in C-PCM": 15.1}, "energy_without_thermal_terms_by_ωB97M-V_kJ_per_mol": -55.8, "centre": "Ge2", "centre's_charge": 0.51, "centre's_neighbours": [{"atoms": "Ge2–O4", "group": "OH₂, which leaves", "length_ang": 2.155, "bond_order": 0.35, "charge": -0.7, "hydrogen_bonds_accepted": 0}, {"atoms": "Ge2–Ge1", "group": "GeH₃", "length_ang": 2.436, "bond_order": 0.97, "charge": 0.32, "angle_from_the_leaving_atom": 92}, {"atoms": "Ge2–Ge3", "group": "GeH₃", "length_ang": 2.44, "bond_order": 0.97, "charge": 0.29, "angle_from_the_leaving_atom": 93}, {"atoms": "Ge2–O6", "group": "OH₂", "length_ang": 2.254, "bond_order": 0.29, "charge": -0.71, "hydrogen_bonds_accepted": 0, "angle_from_the_leaving_atom": 172}, {"atoms": "Ge2–H13", "group": "H", "length_ang": 1.532, "bond_order": 0.95, "charge": -0.07, "angle_from_the_leaving_atom": 88}]}], "net_reaction": {"about": "That bond's reaction with the neutral reagent, between separate molecules in the continuum with no explicit water, each at 1 mol/L but for water, which is pure. Against eight measured equilibria, ωB97M-V's net reactions are 28 kJ/mol (109%) too favourable for the four in which HF replaces a borate's OH, and 6 (47%) off on average for the rest. Against the NBS tables (Wagman et al., J. Phys. Chem. Ref. Data 11, Suppl. 2, 1982), ωB97M-V in SMD hydrates a lone HF 14 kJ/mol (43%) too weakly, and a water 4 kJ/mol (16%) too strongly, which by itself makes the side with HF too high.", "smiles": "F + [OH][GeH]([GeH3])[GeH3] >> O + [F][GeH]([GeH3])[GeH3]", "free_energy_at_25_C_kJ_per_mol": {"ωB97M-V": -33.6, "PBE0-D3(BJ)": -30.3, "r²SCAN-D4": -32.9, "LC-ωPBE-D3(BJ)": -32.4, "CCSD(T)": -28.6, "ωB97M-V in C-PCM": -29.6}, "energy_without_thermal_terms_by_ωB97M-V_kJ_per_mol": -41.3}, "other_saddles_or_held_points": {"about": "These are the structures' own B3LYP-D4 energies, with no thermal terms, above the reactants' complex. None is on the paths above.", "list": [{"between": ["the reactants' complex", "intermediate 2"], "is_a_saddle": false, "energy_kJ_per_mol": 26.5, "changing_bonds_ang": ["Ge–O 3.46"]}, {"between": ["intermediate 2", "intermediate 1"], "is_a_saddle": true, "energy_kJ_per_mol": 31.9, "changing_bonds_ang": ["Ge–F 3.58", "Ge–O 3.48", "F–H 1.00", "O–H 1.45"]}, {"between": ["the reactants' complex", "the products' complex"], "is_a_saddle": true, "energy_kJ_per_mol": 33.7, "changing_bonds_ang": ["Ge–O 1.99", "Ge–F 2.94", "F–H 1.01", "O–H 1.42"]}]}, "starts_in_the_search": 10819, "doubts": ["Some of these results are doubtful; see the notes after them."], "series": ["Ge–OH, with H or GeH₃ on the centre, in which what changes is the number of GeH₃ groups on the centre", "GeH(GeH₃)₂–OH with each etchant"], "structures_ang": {"the separate cluster": ["O 2.057 -0.289 0.924", "Ge 0.764 0.193 -0.300", "Ge -0.419 -1.825 -1.007", "Ge -0.672 1.883 0.724", "H 1.656 -0.690 1.712", "H 1.636 0.779 -1.431", "H -1.472 -1.474 -2.078", "H 0.562 -2.861 -1.594", "H -1.140 -2.458 0.201", "H -1.389 1.284 1.951", "H 0.155 3.101 1.184", "H -1.737 2.357 -0.285"], "the reactants' complex": ["Ge 0.752 2.407 -1.062", "Ge 0.661 1.597 1.241", "Ge 2.376 0.031 1.991", "O -0.982 0.613 1.391", "F -0.143 -3.182 0.062", "O -1.220 -0.237 -2.774", "O -2.604 0.659 -0.578", "O 0.751 -1.537 -1.438", "O -0.810 -1.786 2.278", "H 1.689 3.628 -1.075", "H 1.320 1.315 -1.981", "H -0.651 2.822 -1.534", "H 0.380 2.722 2.258", "H 1.947 -0.618 3.320", "H 3.681 0.823 2.193", "H 2.589 -1.056 0.925", "H -0.903 -0.349 1.740", "H 0.234 -2.470 -0.583", "H -1.705 -0.783 -3.413", "H -1.624 0.622 0.586", "H -0.867 0.508 -3.289", "H -3.350 0.059 -0.423", "H -2.162 0.325 -1.397", "H 0.038 -1.060 -1.939", "H 1.223 -0.851 -0.938", "H -0.079 -1.838 2.915", "H -0.542 -2.362 1.526"], "saddle 1": ["Ge -0.075 -1.009 -1.412", "Ge -0.615 -0.003 0.746", "Ge -2.909 0.092 1.553", "O -0.547 1.952 0.055", "F -0.550 -2.051 1.690", "O 3.068 -0.935 0.510", "O 1.947 2.360 -0.781", "O 1.652 -2.862 1.559", "O -2.270 2.173 -1.954", "H -1.241 -0.743 -2.386", "H 1.202 -0.362 -1.984", "H 0.138 -2.527 -1.279", "H 0.534 0.310 1.714", "H -3.554 1.431 1.153", "H -3.700 -1.069 0.924", "H -2.926 -0.054 3.086", "H 2.553 2.618 -0.068", "H 2.613 -0.106 0.739", "H 3.023 -0.973 -0.460", "H -1.166 2.101 -0.718", "H 1.685 -3.628 0.960", "H 0.379 2.163 -0.264", "H 0.559 -2.486 1.623", "H 2.264 1.490 -1.075", "H 2.215 -2.132 1.132", "H -2.170 1.359 -2.476", "H -2.109 2.893 -2.584"], "intermediate 1": ["Ge 0.224 2.517 2.822", "Ge 0.033 1.188 0.787", "Ge 1.907 -0.223 0.118", "O -0.460 -0.672 2.424", "F 0.221 2.567 -0.515", "O -1.913 -1.457 -1.440", "O -0.895 -2.803 0.710", "O -0.073 -0.806 -3.006", "O 0.315 1.672 -3.003", "H 1.184 1.811 3.798", "H 0.780 3.914 2.485", "H -1.154 2.667 3.495", "H -1.384 0.772 0.363", "H 2.780 -0.510 1.355", "H 1.423 -1.562 -0.468", "H 2.755 0.510 -0.940", "H 0.302 -0.880 2.987", "H 0.263 2.055 -2.091", "H -1.558 -1.959 -0.662", "H -2.302 -0.651 -1.062", "H -0.612 -1.482 1.884", "H -1.430 -3.550 1.024", "H -0.036 -3.187 0.470", "H 0.079 0.236 -2.986", "H 0.750 -1.230 -2.704", "H -0.360 2.134 -3.525", "H -0.837 -1.072 -2.323"], "held point 1": ["Ge -0.578 2.949 2.345", "Ge -0.114 1.378 0.533", "Ge 1.791 -0.118 0.860", "O -1.368 -0.944 2.768", "F 0.434 2.483 -0.850", "O -1.482 -1.739 -1.708", "O -0.781 -2.785 0.699", "O 0.638 -1.060 -2.836", "O 0.540 1.410 -3.308", "H 0.649 3.862 2.529", "H -1.813 3.806 2.011", "H -0.828 2.158 3.641", "H -1.363 0.743 -0.107", "H 3.082 0.677 0.588", "H 1.785 -0.605 2.320", "H 1.734 -1.339 -0.078", "H -0.509 -0.646 3.105", "H 0.529 1.874 -2.439", "H -1.257 -2.129 -0.822", "H -2.011 -0.949 -1.512", "H -1.141 -1.586 2.061", "H 0.180 -2.928 0.681", "H -1.163 -3.660 0.878", "H 1.363 -1.219 -2.205", "H -0.266 -1.336 -2.348", "H 1.329 1.733 -3.771", "H 0.620 -0.030 -3.036"], "the products' complex": ["Ge 1.374 -2.863 -0.117", "Ge -0.383 -1.843 1.242", "Ge 0.055 0.193 2.523", "O 0.642 1.510 -1.843", "F -1.656 -1.322 -0.017", "O 2.688 1.008 -0.323", "O -1.036 2.896 -0.536", "O -2.831 1.152 0.480", "O -0.597 -0.654 -2.456", "H 2.428 -3.459 0.833", "H 0.757 -3.976 -0.983", "H 2.029 -1.811 -1.026", "H -1.210 -2.885 2.026", "H -1.205 0.582 3.318", "H 1.213 -0.105 3.493", "H 0.448 1.336 1.577", "H -0.042 2.085 -1.313", "H 2.463 1.231 0.595", "H 2.841 0.048 -0.311", "H 1.432 1.302 -1.235", "H -1.720 2.283 -0.152", "H -1.522 3.505 -1.113", "H -1.017 -0.964 -1.626", "H -2.872 1.226 1.447", "H -2.473 0.256 0.316", "H 0.016 -1.363 -2.709", "H 0.180 0.628 -2.090"], "intermediate 2": ["Ge 2.432 -0.424 -2.700", "Ge 0.824 -0.109 -0.897", "Ge -1.567 0.019 -1.369", "O 0.755 -2.221 -0.472", "F -0.274 3.266 0.897", "O 1.100 2.120 -1.082", "O -0.105 -0.370 3.015", "O -1.615 1.683 2.100", "O -0.928 -2.551 1.515", "H 2.212 0.674 -3.756", "H 2.200 -1.808 -3.333", "H 3.869 -0.337 -2.156", "H 1.322 0.097 0.537", "H -1.889 -0.982 -2.494", "H -2.383 -0.360 -0.118", "H -1.940 1.442 -1.820", "H 0.096 -2.414 0.271", "H -0.852 2.572 1.407", "H 0.590 2.592 -0.379", "H 0.483 -2.763 -1.231", "H 0.776 2.477 -1.926", "H -0.111 -0.465 3.981", "H 0.825 -0.220 2.778", "H -1.061 0.932 2.443", "H -2.266 1.274 1.505", "H -1.811 -2.326 1.183", "H -0.681 -1.798 2.102"]}, "notes_on_the_results": {"doubts": ["For saddle 1: a further imaginary mode of 104i cm⁻¹ remained, though it was pushed along that mode and relaxed again.", "The highest point of the climb is held point 1, and no saddle, so the barrier is only a rough one."]}, "run_times": ["search by a learned potential (OrbMol-v2) plus a model of solvation (27 atoms): 809 s on 32 vCPUs (Intel Xeon).", "convergence of saddles, with the descents to their ends, by B3LYP-D4 in C-PCM water, in PySCF, 8 runs (27 atoms): 402 to 2,005 s each on 8 vCPUs (AMD EPYC).", "relaxation of the lowest candidates by B3LYP-D4 in C-PCM water, in PySCF, 4 runs (27 atoms): 454 to 664 s each on 8 vCPUs (AMD EPYC, Intel Xeon).", "vibrations by B3LYP-D4 in C-PCM water, in PySCF, 7 runs (12 to 27 atoms): 214 to 1,435 s each on 16 vCPUs (AMD EPYC, Intel Xeon).", "search by a learned potential (OrbMol-v2) plus a model of solvation, 3 runs (11 to 15 atoms): 18 to 392 s each on 16 vCPUs (AMD EPYC).", "relaxation of the lowest candidates by B3LYP-D4 in C-PCM water, in PySCF, 5 runs (2 to 15 atoms): 12 to 165 s each on 4 vCPUs (AMD EPYC, Intel Xeon).", "vibrations by B3LYP-D4 in C-PCM water, in PySCF, 4 runs (2 to 15 atoms): 7 to 311 s each on 4 vCPUs (AMD EPYC).", "search by a learned potential (OrbMol-v2) plus a model of solvation, 2 runs (2 to 3 atoms): 10 to 11 s each on 4 vCPUs (AMD EPYC).", "def2-TZVPD single points in PySCF, in four functionals in SMD water, and in ωB97M-V also in C-PCM and a vacuum, 11 runs (2 to 27 atoms): 11 to 1,161 s each on 4 vCPUs (AMD EPYC, Intel Xeon)."]}